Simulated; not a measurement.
{"formula": "BaLa2In2O7", "space_group": "P4_2/mnm", "property": "surface energy and band edges", "of": {"face": "(1 0 1)", "terminations": ["O, with La at 0.29 Å beneath it as cut", "O, with In at 0.25 Å beneath it as cut"]}, "method": {"name": "r²SCAN on a slab", "program": "dft"}, "notes": ["The cut parts a slightly buckled plane of atoms, and a face that ends in the whole plane can have very different values.", "The slab's two sides differ, so its energy and stress are their means, and any pair of numbers is in the order of the terminations.", "The slab is bare and stoichiometric. A learned potential (PET-OMat) chose its cut.", "The remaining notes are on the crystal's structure and ground state.", "The gap in r²SCAN is typically 20 to 30% too narrow, by our tests."], "caution": "Some of these results are doubtful; see the notes after them.", "structure": {"cell": {"a": 5.942, "c": 20.798}, "sites": [["Ba", "4f", 0.2421, 0.2421, 0], ["La", "8j", 0.2257, 0.2257, 0.1846], ["In", "8j", 0.2424, 0.2424, 0.3989], ["O", "4e", 0, 0, 0.0914], ["O", "4e", 0, 0, 0.3679], ["O", "4g", 0.2969, 0.7031, 0], ["O", "8h", 0, 0.5, 0.1131], ["O", "8j", 0.3136, 0.3136, 0.29]], "relaxed_in": "r²SCAN", "starting_structure": "a measured one from the Crystallography Open Database", "slab": {"atoms": 144, "thickness_A": 17.1, "surface_cell": {"a": 5.94, "b": 21.63, "gamma": 90.0}}}, "values": {"mean_surface_energy_J_per_m2": null, "ionisation_energy_eV": null, "electron_affinity_eV": null}, "ground_state": {"method": "r²SCAN", "program": "dft", "energy_above_hull_meV_per_atom": 0, "magnetic_order": "none"}, "notes_on_the_results": {"notes": ["As cut, the slab has an electric field inside, from a polar cut or from charge that passes between its sides, and it wasn't relaxed. Another termination of this face needn't have one. Such a field tilts a slab's levels, and makes its energy depend on its thickness. So its figures are unreliable, and none is given as a value.", "The cut breaks 9.3 Ba–O (2.78 to 3.22 Å), 9.3 La–O (2.52 to 2.71 Å) and 7.8 In–O (2.12 to 2.34 Å) bonds per nm², for the two new faces together."], "on_the_method": {"known_error": "None applies, since it gives no value."}}, "run_times": {"this_property": ["The learned potential PET-OMat, first guess at the structure, which DFT may not use (48 atoms): 10 s on 4 vCPUs (Intel Xeon).", "The learned potential PET-OMat, screening and relaxations of candidate slabs, 4 runs: from 3.2 min (at most 128 atoms, 1 face) to 11 min (at most 200 atoms, 9 faces) on 16 vCPUs, summing to 23 min.", "r²SCAN single point, 13 runs: from 35 s (96 atoms, 3 k-points, cell with vacuum) to 8.0 min (144 atoms, 30 k-points, cell with vacuum) on 16 vCPUs (AMD EPYC), summing to 28 min.", "r²SCAN single point, 6 runs: from 33 s (48 atoms, 20 k-points) to 2.3 min (96 atoms, 4 k-points, cell with vacuum) on 4 vCPUs, summing to 5.9 min.", "r²SCAN relaxation in a fixed cell (48 atoms, 9 k-points, cell with vacuum, 5 steps): 2.6 min on 4 vCPUs (AMD EPYC 7R32).", "r²SCAN relaxation in a fixed cell, 5 runs (cell with vacuum): from 55 s (96 atoms, 3 k-points, 7 steps) to 2.1 min (144 atoms, 3 k-points, 7 steps) on 16 vCPUs (AMD EPYC), summing to 7.2 min.", "r²SCAN single point with band energies, 3 runs (cell with vacuum): from 2.2 min (96 atoms, 16 k-points, bands at 24 k-points) to 4.5 min (144 atoms, 4 k-points, bands at 14 k-points) on 16 vCPUs (AMD EPYC), summing to 11 min.", "r²SCAN single point with band energies (48 atoms, 16 k-points, bands at 1 k-point): 19 s on 4 vCPUs (Intel Xeon).", "HSE06 single point with band energies (48 atoms, 16 k-points, bands at 1 k-point): 33 s on 32 vCPUs (AMD EPYC).", "HSE06 single point, 3 runs (cell with vacuum): from 79 s (48 atoms, 9 k-points) to 5.0 min (96 atoms, 3 k-points) on 16 vCPUs (AMD EPYC), summing to 11 min.", "Together these used 22 vCPU-hours.", "These runs were for 5 cuts of its faces together."]}}